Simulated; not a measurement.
{"formula": "Y3MnTe", "space_group": "P2_1/m", "property": "orbital make-up of the electronic states", "method": {"name": "r²SCAN+rVV10, with Löwdin's projections of the states", "program": "our DFT code", "known_error": "In our tests on 61 crystals, our DFT code and VASP agreed within 0.05 eV on a centre and 1 point on a share nine times in ten, but another choice of orbitals often changes a share by 10 to 60% of itself, and typically moves a centre by 0.1 eV, or by 0.3 for an early metal's d and 0.7 for a metal's p."}, "notes": ["Our DFT code projects the states on free atoms' orbitals, made orthogonal by Löwdin's method, and our own script averages over energy, so counts and shares are approximate.", "A shell's centre is the mean energy of the middle 80% of its filled states, over all its element's atoms, and its marks are the means around their 10% and 90% points. Its count includes its share of the bonds, so a formally empty shell has one too.", "Energies are from the Fermi level, and states are counted down to −12 eV, or −17 for Y 4d, Te 5s and Te 5p. A shell may have gaps between its marks, so its centre is a mean and needn't be a level. Weight in a distant band can pull a mark far out, and the centre too.", "Densities of states are of both spins, and are converged to about 5%, except beside narrow peaks and in dips. Those at the Fermi level are averaged over about 0.1 eV, so beside a steep edge they take in its tail.", "The rest of the states lies in shells that aren't named, such as most elements' outer s, or in no orbital, as between the atoms. Most metals' empty p shells aren't projected on, so their neighbours' counts and shares take in part of that weight.", "The d shell of Y is wide enough to take in part of the neighbours' states, so its weight in the filled states and at the Fermi level can be too high.", "These states are calculated without spin–orbit coupling, which would split Te 5p.", "The remaining notes are on the crystal's structure and ground state.", "r²SCAN+rVV10 can give a metal moments that are too large, or that the real one lacks, and can choose the wrong order."], "structure": {"cell": {"a": 8.588, "b": 3.914, "c": 8.521, "beta": 108.85}, "sites": [["Y", "2e", 0.0767, 0.25, 0.2191], ["Y", "2e", 0.3191, 0.25, 0.9215], ["Y", "2e", 0.6601, 0.25, 0.4147], ["Mn", "2e", 0.0634, 0.25, 0.5827], ["Te", "2e", 0.6264, 0.25, 0.7744]], "relaxed_in": "r²SCAN+rVV10", "starting_structure": "a calculated one from the Alexandria database"}, "values": {"filled_shells": {"Y 4d": {"electrons_per_atom": 2.2, "centre_eV": -1.63, "lower_mark_eV": -5.2, "upper_mark_eV": -0.3}, "Mn 3d": {"electrons_per_atom": 5.5, "centre_eV": -3.21, "lower_mark_eV": -3.7, "upper_mark_eV": -1.1}, "Te 5s": {"electrons_per_atom": 1.6, "centre_eV": -12.56, "lower_mark_eV": -12.8, "upper_mark_eV": -11.3}, "Te 5p": {"electrons_per_atom": 4.4, "centre_eV": -4.35, "lower_mark_eV": -5.4, "upper_mark_eV": -2.5}}, "states_at_the_fermi_level_per_eV_per_atom": 0.73, "mean_states_per_eV_per_atom_in_ranges_from_the_fermi_level": {"−1.5 to 0 eV": 0.85, "−0.3 to 0 eV": 0.69, "0 to 0.3 eV": 0.91, "0 to 1.5 eV": 0.97}, "shares_at_the_fermi_level_percent": {"Y 4d": 70, "Mn 3d": 12, "Te 5p": 2, "the rest": 16}, "states_at_the_fermi_level_per_eV_per_atom_of_its_element": {"Y 4d": 0.85, "Mn 3d": 0.44, "Te 5s": 0.013, "Te 5p": 0.074}}, "ground_state": {"method": "r²SCAN+rVV10", "program": "our DFT code", "energy_above_hull_meV_per_atom": 38, "magnetic_order": "antiferromagnetic"}, "notes_on_the_results": {"notes": ["Within 1.5 eV of the Fermi level the density of states, per eV and atom and averaged over about 0.1 eV, is highest (1.09) at +1.05 eV. Within 1.5 eV of the Fermi level it is lowest (0.62) at −1.35 eV."]}, "run_times": {"this_property": ["Our DFT code, r²SCAN+rVV10 single point with density of states (20 atoms, 135 k-points, 544-point k-mesh for the density of states, spin-polarised): 7.2 min on 16 vCPUs (AMD EPYC)."]}}